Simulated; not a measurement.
{"property": "core-level binding energies and their shifts (XPS)", "surface": "bare AlN(10-10)", "species": "SiH2I2 (diiodosilane), after a reaction on the surface. It is split into H2ISi (bonded to the surface's Al and N) and I (bonded to the surface's Al). Within the adsorbate 1 I–Si bond opened.", "structure_from": "r²SCAN+rVV10 in our DFT code relaxed it, after a search with a learned potential. That search was for the whole adsorbate and met this product on the way, so other products may lie lower, and the barrier to it wasn't calculated. In that functional it lies at -3.90 eV from the clean slab and the free adsorbate.", "series": ["Core levels of the products of the adsorption of the disubstituted silanes, SiH2X2, on bare AlN(10-10), changing the group X", "Core levels of the products of the adsorption of SiH2I2 on the bare nonpolar faces of hexagonal semiconductors, changing the compound"], "slab": "The slab was cut from the bulk crystal, with 4 bilayers and a bare, relaxed back. The lowest 2 are held. Here its cell has 48 Al, 48 N, Si, 2 H and 2 I in all, on 0.93 nm², which makes 1.08 of the added species per nm².", "definition": "A binding energy is the energy that takes one electron out of that atom's core shell, with the other electrons relaxed and the nuclei held, as in the main line of an X-ray photoelectron spectrum (XPS). It counts from the clean face's vacuum level, with the substrate's own lines held where they are on the clean face, as spectra are aligned in practice. A measured spectrum counts from the sample's Fermi level, and so lies several eV lower, so it's the distances between the lines here, the substrate's included, that compare with one. A shift is this line less the other, so that a positive one is a higher binding energy. Its initial-state part is the change in the depth of the shell's Kohn–Sham level without a hole, and its final-state part is the rest, which is negative where the hole is better screened. Satellites, multiplets and vibrations are left out.", "method": "Plane-wave PAW DFT in VASP 6.6.1, in r²SCAN, HSE06 and PBEsol, all on that one structure, with a cutoff of 450 eV, real-space projectors, Gaussian smearing of 0.05 eV, the Γ point, and the Coulomb kernel cut off across the vacuum. The PAW files are Al_GW, N_GW, Si_GW, H and I. Each energy is the difference of two self-consistent total energies, with and without the hole (ΔSCF). The hole is spherical and has no spin, and the rest of the core is frozen. The runs have no spin. The electron leaves the slab. Our own classical correction turns the thin slab, with a hole in every cell, into a thick solid with one hole. It treats the hole as a charge in a layered dielectric (after Komsa and Pasquarello, Phys. Rev. Lett. 110, 095505, 2013), whose permittivity is the slab's own answer to a field in r²SCAN. With a hole the bands' fillings are held, with few or no empty bands, so VASP's warnings of too few bands and of their order are expected. The energy is minimised until a step gains under 3 meV, or for at most 16 steps (twice, if those still gain over 30), in PBEsol from the ground state's orbitals, and then in each other functional from the last one's. That aims at the state which grows out of the ground state, though where the hole pulls an empty level down, electrons can drift into it. Charges are Bader's, from critic2, and count the hole's own. They're only a rough guide to a shift, since a hole makes its atom's basin swell, and the border between two atoms of one element moves easily. So a species' gain of Bader electrons overstates what the hole draws from the slab, most of all where its atom is bonded to the surface. A bond here is a distance within about 0.4 Å of the sum of two covalent radii. For H that is 0.3 Å, so a line's fragment may be named without an H that bridges to the surface.", "scale": "The calculation gives only differences, so each functional is made to match one measured line of each element, which no shift depends on: Si 2p3/2 at 107.1 eV in SiH4 gas (our estimate from the 107.3 eV that Ozaki et al., 2016 give for Si 2p, which we take for the doublet's centre); I 3d5/2 at 627.56 eV in HI gas (as given by Beach, 1985); Al 2p3/2 at 72.7 eV from the Fermi level in aluminium (as given by Preobrajenski et al., 2021), with HSE06 made to match r²SCAN on AlCl3 gas instead; N 1s at 405.52 eV in NH3 gas (as given by Jana and Herbert, 2023). ", "known_errors": "Our lab check was on OH, water and small molecules on oxides, half of them on TiO₂. r²SCAN missed 14 measured shifts between two lines of one element in one sample by 0.30 eV on average, or 11% of their mean size (HSE06 by 0.31 eV and PBEsol by 0.29 eV), and by 1.1 at most, and had the right sign in 14 of the 14 of 0.2 eV or more. It missed 4 distances between lines of unlike elements by 0.34 eV on average, or 0.16% (HSE06 by 0.26 eV and PBEsol by 0.53 eV), and by 0.5 at most. That met our own marks. It had no case like this one, with such a species on this sort of substrate, so these values' errors may be larger. The scale of Al is set in a metallic crystal, and carries over to other materials less well. On such scales r²SCAN's binding energies of gases were off from measurements by -0.1 to +0.1 eV for Sn, -1.2 to -0.3 eV for Ti, -1.1 to -0.3 eV for Cr, +0.3 to +0.4 eV for Fe and +0.2 to +0.9 eV for Co (at most 0.3%), and no other element was tested. A distance between such a line and another element's has that error too, and shifts between like compounds should be surer. On the molecules by which we chose the PAW files, r²SCAN's shifts differed on average from those of all-electron PySCF, whose whole core relaxes, by 0.18 eV for Si (7%; 6 molecules; 0.11 eV in the final-state part alone), 0.05 eV for I (1%; 3 molecules; 0.32 eV in the final-state part alone), 0.15 eV for Al (6%; 6 molecules; 0.09 eV in the final-state part alone) and 0.04 eV for N (1%; 8 molecules; 0.02 eV in the final-state part alone). In tests on a few insulators and semiconductors, a line moved by 0.03 eV on average and 0.16 at most with the holes twice as far apart, at the same coverage (21 holes, in PBEsol); by 0.03 eV on average and 0.10 at most with a thicker slab (9 holes, in PBEsol); by 0.01 eV on average and 0.08 at most with a finer k-mesh (15 holes, in PBEsol); by 0.03 eV on average and 0.13 at most with a cutoff of 600 eV and exact projectors (9 holes, in r²SCAN). Between our thin slabs of one compound, the distance of the substrate's own lines from each other varies by up to about 0.4 eV (0.7 in SrTiO₃). No shift of a surface species from a free molecule was checked against measurements, and such a one also has the error of the face's vacuum level. The lines are for this coverage, and include the field of the species in the other cells. In three PBEsol tests outside metals, a quarter of the coverage moved a line by 0.14 to 0.37 eV, or 14 to 27% of the species' change to the vacuum level. A line also depends on its structure: bonds 0.02 Å shorter moved one molecule's Hf 4f by 0.22 eV.", "substrate": {"about": "Its own lines are of a hole on one atom near the clean slab's middle, which is only 4 Å under its outermost atoms, moved by their initial-state shifts to the mean of that element's atoms there.", "binding_energy_eV": {"Al 2p3/2": {"r²SCAN": 77.53, "HSE06": 77.4, "PBEsol": 77.48}, "N 1s": {"r²SCAN": 401.11, "HSE06": 401.12, "PBEsol": 401.35}}, "electronic_permittivity_in_the_slab's_middle_in_r²SCAN": 4.4, "change_of_the_vacuum_level_from_the_clean_face's_in_r²SCAN_eV": 0.21}, "lines": [{"line": "Si 2p3/2", "atom": "Si1", "which_is": "Si in H2ISi, bonded to 2 H and I, and to N of the surface", "atoms_like_it_with_itself": 1, "bond_lengths_ang": {"H": [1.46, 1.46], "I": [2.68], "surface N": [1.74]}, "height_over_the_clean_face's_outermost_heavy_atom_ang": 1.9, "binding_energy_eV": {"r²SCAN": 106.36, "HSE06": 106.44, "PBEsol": 106.3}, "shifts": [{"from": "free SiH2I2's Si bonded to 2 H and 2 I", "eV": {"r²SCAN": -1.66, "HSE06": -1.63, "PBEsol": -1.66}, "initial-state_part_in_r²SCAN_eV": -0.6, "final-state_part_in_r²SCAN_eV": -1.06}], "in_r²SCAN": {"bader_charge_without_and_with_the_hole_e": [2.53, 1.69], "species'_gain_of_bader_electrons_with_the_hole": 0.43, "correction_for_the_hole's_images_already_included_eV": 3.68}}, {"line": "I 3d5/2", "atom": "I2", "which_is": "I, bonded to Al of the surface", "atoms_like_it_with_itself": 1, "bond_lengths_ang": {"surface Al": [2.6]}, "height_over_the_clean_face's_outermost_heavy_atom_ang": 2.5, "binding_energy_eV": {"r²SCAN": 624.52, "HSE06": 624.5, "PBEsol": 624.6}, "shifts": [{"from": "free SiH2I2's I bonded to Si", "eV": {"r²SCAN": -2.12, "HSE06": -2.15, "PBEsol": -2.04}, "initial-state_part_in_r²SCAN_eV": -0.71, "final-state_part_in_r²SCAN_eV": -1.41}], "in_r²SCAN": {"bader_charge_without_and_with_the_hole_e": [-0.68, 0.03], "species'_gain_of_bader_electrons_with_the_hole": 0.2, "correction_for_the_hole's_images_already_included_eV": 3.71}}, {"line": "I 3d5/2", "atom": "I3", "which_is": "I in H2ISi, bonded to Si, and to Al of the surface", "atoms_like_it_with_itself": 1, "bond_lengths_ang": {"Si": [2.68], "surface Al": [2.66]}, "height_over_the_clean_face's_outermost_heavy_atom_ang": 2.5, "binding_energy_eV": {"r²SCAN": 625.31, "HSE06": 625.29, "PBEsol": 625.31}, "shifts": [{"from": "free SiH2I2's I bonded to Si", "eV": {"r²SCAN": -1.33, "HSE06": -1.36, "PBEsol": -1.34}, "initial-state_part_in_r²SCAN_eV": 0.1, "final-state_part_in_r²SCAN_eV": -1.43}], "in_r²SCAN": {"bader_charge_without_and_with_the_hole_e": [-0.63, 0.03], "species'_gain_of_bader_electrons_with_the_hole": 0.2, "correction_for_the_hole's_images_already_included_eV": 3.69}}, {"line": "Al 2p3/2", "atom": "Al4", "which_is": "surface Al bonded to 3 N, and to I of the species", "atoms_like_it_with_itself": 1, "bond_lengths_ang": {"N": [1.76, 1.88, 1.88], "species I": [2.66]}, "height_over_the_clean_face's_outermost_heavy_atom_ang": -0.1, "binding_energy_eV": {"r²SCAN": 77.8, "HSE06": 77.71, "PBEsol": 77.74}, "shifts": [{"from": "the substrate's own line", "eV": {"r²SCAN": 0.26, "HSE06": 0.31, "PBEsol": 0.26}, "initial-state_part_in_r²SCAN_eV": 0.28, "final-state_part_in_r²SCAN_eV": -0.02}], "in_r²SCAN": {"bader_charge_without_and_with_the_hole_e": [2.36, 2.48], "correction_for_the_hole's_images_already_included_eV": 3.44}}, {"line": "Al 2p3/2", "atom": "Al5", "which_is": "surface Al bonded to 3 N, and to I of the species", "atoms_like_it_with_itself": 1, "bond_lengths_ang": {"N": [1.85, 1.85, 1.97], "species I": [2.6]}, "height_over_the_clean_face's_outermost_heavy_atom_ang": 0.0, "binding_energy_eV": {"r²SCAN": 78.72, "HSE06": 78.62, "PBEsol": 78.6}, "shifts": [{"from": "the substrate's own line", "eV": {"r²SCAN": 1.19, "HSE06": 1.22, "PBEsol": 1.12}, "initial-state_part_in_r²SCAN_eV": 1.25, "final-state_part_in_r²SCAN_eV": -0.06}], "in_r²SCAN": {"bader_charge_without_and_with_the_hole_e": [2.37, 2.39], "correction_for_the_hole's_images_already_included_eV": 3.48}}, {"line": "N 1s", "atom": "N6", "which_is": "surface N bonded to 3 Al, and to Si of the species", "atoms_like_it_with_itself": 1, "bond_lengths_ang": {"Al": [1.96, 1.96, 1.97], "species Si": [1.74]}, "height_over_the_clean_face's_outermost_heavy_atom_ang": 0.2, "binding_energy_eV": {"r²SCAN": 402.36, "HSE06": 402.37, "PBEsol": 402.51}, "shifts": [{"from": "the substrate's own line", "eV": {"r²SCAN": 1.25, "HSE06": 1.25, "PBEsol": 1.16}, "initial-state_part_in_r²SCAN_eV": 1.15, "final-state_part_in_r²SCAN_eV": 0.1}], "in_r²SCAN": {"bader_charge_without_and_with_the_hole_e": [-2.38, -1.78], "correction_for_the_hole's_images_already_included_eV": 3.5}}], "agreement_of_the_functionals": {"shifts_whose_sign_they_agree_on": 6, "shifts_whose_sign_they_disagree_on": 0, "their_mean_span": "0.07 eV, or 5% of the shifts' mean size"}, "clean_face's_top_atoms'_binding_energies_in_r²SCAN_eV": ["N bonded to 3 Al, 0.0 Å deep: 400.17", "Al bonded to 3 N, 0.2 Å deep: 78.31", "Al bonded to 4 N, 0.8 Å deep: 77.14", "N bonded to 4 Al, 0.8 Å deep: 401.69"], "structure": {"about": "In Å, with z along the outward normal. The atoms with lines are numbered, and the rest of the species and the slab's nearest atoms follow.", "cell_ang": [[10.556, 0.0, 0.0], [-4.685, 8.773, 0.0], [0.0, 0.0, 22.0]], "atoms": ["Si1 0.00 0.00 0.00", "I2 1.43 -2.67 0.62", "I3 -1.22 2.30 0.64", "Al4 -1.44 2.69 -1.98", "Al5 1.05 -1.97 -1.86", "N6 0.12 -0.23 -1.72", "H 1.23 0.41 0.68", "H -1.03 -0.79 0.68", "N -2.27 4.24 -2.06", "N -0.11 -3.10 -2.75", "N 2.64 -1.64 -2.75", "N -2.41 1.26 -2.73", "N 0.29 2.70 -2.73", "Al -1.57 -0.43 -2.68", "Al 1.22 1.07 -2.68", "Al -3.91 3.98 -2.72", "Al -1.14 5.46 -2.72", "Al -2.72 1.83 -4.56", "Al 0.00 3.28 -4.56", "Al 1.31 4.10 -2.08", "Al -4.13 1.19 -2.08", "N 2.84 1.25 -1.87", "N -2.62 -1.66 -1.87", "Al -0.37 -2.57 -4.56", "Al 2.34 -1.12 -4.56", "Al 3.68 -0.29 -2.08", "Al -1.80 -3.22 -2.08", "N -1.25 -0.89 -4.51", "N 1.44 0.55 -4.51", "N -3.64 3.47 -4.57", "N -0.87 4.95 -4.57", "N -1.08 2.02 -5.43"]}, "run_times": ["the ground state of a slab in VASP, in PBEsol and then r²SCAN and then HSE06, with its answer to a field (101 atoms): 433 s on 16 vCPUs (AMD EPYC).", "a core hole of a slab in VASP, in PBEsol and then r²SCAN and then HSE06, 6 runs (101 atoms): 262 to 403 s each on 16 vCPUs (AMD EPYC, Intel Xeon)."]}